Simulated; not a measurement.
{"formula": "Sr2MnWO6", "space_group": "C2/m", "property": "lattice thermal conductivity", "of": {"temperature_K": 300}, "method": {"name": "harmonic phonons by finite displacements in r²SCAN+U", "program": "Our DFT code for the forces and phonopy 4.13 for the interpolation, with our own scripts for the force constants and sums", "known_error": "In our tests of r²SCAN, 11 of 136 crystals with a measured structure had an imaginary mode, and in 7 crystals whose lowest mode was at 20i to 73i cm⁻¹, VASP's lay within 9 cm⁻¹ of it."}, "notes": ["Its magnetic state has less symmetry than its space group, as has any distortion that comes with it, which can split modes, and where it makes two kinds of one named point, the softer is listed.", "Wavevectors q are in the reciprocal axes of the conventional cell.", "The values leave out spin–orbit coupling.", "The remaining notes are on the crystal's structure and ground state.", "In our tests on oxides of divalent Mn or Ni, the gap in r²SCAN with a U was mostly too narrow, by up to 1.8 eV.", "r²SCAN+U can choose the wrong magnetic order, or give one to a crystal that really has none."], "caution": "Some of these results are doubtful; see the notes after them.", "structure": {"cell": {"a": 9.806, "b": 5.662, "c": 5.727, "beta": 125.37}, "sites": [["Sr", "4i", 0.2498, 0, 0.7434], ["Mn", "2a", 0, 0, 0], ["W", "2d", 0, 0.5, 0.5], ["O", "4i", 0.2655, 0, 0.1947], ["O", "8j", 0.0382, 0.2618, 0.3047]], "relaxed_in": "r²SCAN+U (U = 1.7 eV on Mn and 3 eV on W)", "starting_structure": "a calculated one from the Alexandria database"}, "values": {"conductivity_W_per_m_K": null}, "ground_state": {"method": "r²SCAN+U", "program": "our DFT code", "energy_above_hull_meV_per_atom": 0, "magnetic_order": "antiferromagnetic"}, "notes_on_the_results": {"notes": ["No conductivity was calculated, since the Boltzmann equation needs every phonon to be real.", "There are imaginary modes at 1 of the 8 wavevectors that were calculated. The lowest calculated mode is 63i cm⁻¹ at the zone-boundary point q = (1, 0, 0). It has 56% of its kinetic energy on O and 44% on Sr. O moves furthest. So the crystal would distort at 0 K, unless zero-point motion prevents it. Heat can make such a structure stable, which harmonic phonons can't show."]}, "run_times": {"this_property": ["Our DFT code, r²SCAN+U single point, 151 runs (spin-polarised): from 22 s (20 atoms, 108 k-points) to 3.5 min (40 atoms, 54 k-points) on 16 vCPUs, summing to 2.3 h.", "Our DFT code, PBEsol+U single point (20 atoms, 32 k-points, spin-polarised): 23 s on 4 vCPUs (Intel Xeon).", "Our DFT code, PBEsol+U single point (20 atoms, 168 k-points, spin-polarised): 21 s on 16 vCPUs (AMD EPYC).", "Our DFT code, PBEsol+U relaxation (20 atoms, 32 k-points, spin-polarised, 6 steps): 16 s on 16 vCPUs (AMD EPYC).", "Our DFT code, PBEsol+U single point with band energies, 2 runs (20 atoms, 168 k-points, spin-polarised): 36 s (bands at 59 k-points) and 41 s (bands at 156 k-points) on 16 vCPUs.", "Our DFT code, PBEsol+U DFPT permittivity and Born charges with their ground state (20 atoms, 75 k-points, further k-points of its own for the field's response, spin-polarised): 3.4 min on 16 vCPUs (Intel Xeon).", "phonopy, phonon spectrum and thermal properties from given force constants (10 atoms): 5 s on 4 vCPUs (Intel Xeon).", "phonopy, phonon density of states from given force constants (10 atoms): 3 s on 4 vCPUs (Intel Xeon).", "Together these used 39 vCPU-hours."]}}